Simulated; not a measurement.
{"material": "amorphous SiO₂/largely crystalline HfO₂ with an oxide layer of 50% Dy and 50% Zr, at 3.6×10¹⁴ cations/cm²", "family": "thinner and thicker dipole layers between amorphous silica and largely crystalline hafnia", "design": {"dopant": "Dy", "codopant": "Zr", "share": 50, "cations": 4}, "added_cations_1e14_per_cm2": {"Dy": 1.81, "Zr": 1.81}, "method": "Learned potentials made this structure. NEP89 quenched the two films, and PET-MAD relaxed them, and then, with every mass set to 25 u, melted the middle of the stack at 5000 K, held it at 3200 K for 4.5 ps, cooled it to 1400 K in 9 ps and then to 100 K, and relaxed it. r²SCAN in our DFT code at 500 eV (PAW, Γ point, dipole correction) then relaxed it for up to 12 steps, towards 0.12 eV/Å. Atoms tagged 0 stayed where the potentials put them, and those tagged 2 moved as one body. The undoped stacks' and crystalline oxides' values were calculated beforehand in our DFT code, with the same PAW files. A threshold shift is the vacuum step of a blank, which is the same stack with a layer of HfO₂, less this stack's. The learned potential is poor for open 4f shells, so it melted Y in place of Dy, and only the DFT relaxation tells the two apart. There Dy is trivalent, with its 4f electrons held in the core, so their levels are left out of the gap. The blank's layer has as many cations as this one. What HSE06 adds to the blank is taken from a blank with eight. No cell was tested for whether bonds still join the silica to the hafnia.", "check_against_measurements": "At this dose the method failed its check. With La, Al and Y, mean shifts from the blank were 0.165 V off, where predicting no shift gives 0.166, though the three came out in the measured order. From the stack with no layer, which wasn't the check's zero, they were 0.05 V off. The measured values were interpolated or scaled from other doses, and the other elements and quantities are unchecked at this one. Measured with Dy alone, in other stacks: about −0.25 V from a 1 nm cap, of which an unknown share reached the interface (Van Elshocht et al., Journal of Vacuum Science and Technology B 27, 209, 2009). No measured shift was compared for Zr.", "limits": "There is no silicon channel, gate metal or fixed charge, and the layer was put at the interface by hand. The potentials have no explicit long-range electrostatics. PET-MAD's energies favour large dipoles more than r²SCAN's do, so it probably exaggerates differences between layers. The slab's free faces can set its gap. The melt's height is fixed by an assumed volume for each oxide, which the added thickness mostly repeats.", "note": "This is one small glass. Its step scatters from glass to glass by 0.6 to 1.2 V, depending on the layer, so only the mean of many is a prediction. A state's shares are as our DFT code divides it among the atoms, and another division would give other shares.", "caution": "Some of these results are doubtful; see the notes after them.", "zero_of_the_shifts": "The blank only adds HfO₂ to HfO₂, which should shift nothing, yet its vacuum step lies 0.21 ± 0.05 V from that of the stack with no layer, for an unknown cause. So the zero of these shifts is unsure by about that much, and those from the blank were mostly more negative than the measured ones. This layer's mean shift is negative from the blank and positive from the stack with no layer, so the calculation doesn't show which way it moves a threshold.", "threshold_shift_of_all_cells_V": {"mean": -0.064, "standard_error": 0.065, "cells": 128, "mean_from_the_stack_with_no_layer": 0.15}, "r2SCAN": {"vacuum_step_hafnia_less_silica_eV": -1.21, "slab_gap_eV": 4.504, "highest_filled_state_shares": {"O": 0.95, "Si": 0.0, "Hf": 0.05, "Zr": 0.0, "Dy": 0.0}, "lowest_empty_state_shares": {"O": 0.6, "Si": 0.05, "Hf": 0.15, "Zr": 0.12, "Dy": 0.07}, "threshold_shift_V": -0.322, "largest_force_left_eV_per_angstrom": 0.089, "dopants": {"Dy": {"effective_coordination_number": 5.26, "oxygen_bond_angstrom": 2.244, "share_of_its_oxygens_on_Si": 0.56, "share_of_its_oxygens_on_Hf": 0.44}, "Zr": {"effective_coordination_number": 4.57, "oxygen_bond_angstrom": 2.039, "share_of_its_oxygens_on_Si": 0.67, "share_of_its_oxygens_on_Hf": 0.33}}, "Si_O_Si_bridges": 41, "oxygens_on_one_Si": 14, "O_O_bonds": 0}, "structure_from_the_learned_potentials": {"cell_angstrom": [10.5, 10.5, 28.0], "elements": "O O O O O O Si O Si Si Si O O O O O Si Si Si O O O O O O Si Si Si O O O Si O O O O Si O O O O Si O O O O Si Si O O Si Si O O Si O O O O O Si Si Si Si O O O Si O O O Si O O Hf O O Hf Hf Hf O O O Hf O O O O Hf O O O Hf O O Hf O O O O Hf O Hf O O Hf O O O O O O Hf Hf Hf O Hf Hf O O O Hf Hf O Hf O O O Hf O Hf O O O O O O O O Hf Hf O O Hf O O Zr Dy O O Dy O O Zr O", "tags": "01000110010010111010110110011101111010000110111101110000110000011010101022221112112112212212212122211122122221112211111112221112121121212122221111111111111", "positions_angstrom": [[2.609, 7.785, 8.288], [4.356, 5.498, 11.877], [5.663, 5.964, 8.505], [4.306, 8.141, 6.34], [8.296, 1.01, 6.177], [7.688, 7.092, 9.752], [9.732, 9.651, 11.974], [8.242, 5.737, 7.5], [5.286, 4.387, 8.439], [9.405, 3.508, 11.624], [10.488, 8.053, 6.454], [6.395, 3.799, 7.43], [2.276, 1.49, 11.734], [2.153, 3.563, 5.72], [5.42, 3.852, 9.946], [1.415, 9.776, 9.304], [1.81, 3.086, 11.892], [8.825, 5.439, 6.014], [1.291, 8.178, 9.092], [3.838, 4.085, 7.777], [4.801, 0.804, 10.421], [3.126, 8.135, 12.243], [0.274, 1.742, 6.01], [6.344, 3.998, 12.479], [2.147, 3.533, 13.474], [6.728, 1.001, 6.507], [0.624, 3.317, 6.254], [6.559, 7.599, 15.324], [1.336, 6.432, 12.996], [9.975, 0.165, 10.756], [6.477, 1.127, 8.135], [5.808, 0.138, 9.301], [0.224, 2.762, 12.225], [9.128, 10.46, 13.193], [9.161, 2.073, 17.602], [6.797, 8.0, 7.524], [0.698, 3.405, 9.39], [1.538, 8.068, 5.936], [9.853, 0.628, 8.204], [2.889, 5.972, 6.265], [6.051, 10.086, 6.083], [1.574, 7.719, 12.066], [1.12, 1.852, 9.461], [4.785, 4.361, 5.36], [6.129, 1.398, 13.084], [1.809, 3.982, 10.513], [3.976, 1.242, 11.747], [0.342, 0.458, 9.447], [9.567, 6.902, 5.716], [9.756, 3.786, 10.052], [7.311, 8.299, 10.778], [5.071, 4.129, 11.504], [9.976, 4.324, 5.684], [4.895, 9.647, 8.404], [7.15, 6.618, 8.317], [6.222, 2.207, 5.523], [3.551, 6.366, 14.822], [1.175, 7.427, 10.513], [7.487, 4.775, 5.251], [0.604, 3.731, 7.808], [3.409, 4.463, 6.243], [5.507, 8.925, 7.086], [6.265, 3.812, 5.809], [7.105, 2.616, 12.914], [3.835, 0.251, 13.014], [0.049, 7.833, 8.106], [8.215, 2.418, 11.751], [2.859, 7.511, 6.704], [5.282, 4.691, 16.887], [9.984, 9.557, 6.105], [6.116, 7.839, 11.746], [9.77, 0.587, 6.597], [8.955, 3.61, 20.735], [1.962, 8.861, 20.742], [7.206, 10.275, 21.22], [3.706, 1.215, 22.749], [10.331, 5.385, 15.044], [1.944, 8.708, 18.674], [3.475, 0.938, 17.448], [5.457, 2.362, 22.323], [3.488, 1.321, 15.463], [6.76, 6.187, 14.527], [3.711, 8.906, 22.7], [0.175, 0.794, 17.409], [8.006, 8.282, 15.244], [1.959, 6.139, 20.932], [7.208, 6.466, 22.744], [8.348, 6.91, 18.052], [7.207, 5.024, 21.219], [1.958, 3.611, 20.738], [5.032, 10.186, 16.912], [5.46, 3.608, 20.736], [3.707, 10.274, 21.224], [6.141, 2.191, 17.565], [8.957, 8.859, 20.738], [8.477, 5.073, 14.426], [0.209, 6.465, 22.747], [5.456, 0.887, 20.935], [7.208, 1.216, 22.745], [5.813, 7.491, 16.791], [7.674, 2.445, 16.437], [3.707, 5.022, 19.016], [8.956, 2.362, 22.32], [3.709, 3.657, 22.694], [1.957, 10.075, 17.181], [1.96, 7.61, 22.324], [1.958, 0.889, 20.934], [0.207, 1.217, 22.747], [3.709, 6.464, 22.745], [3.713, 2.506, 18.682], [7.818, 3.1, 14.351], [7.159, 4.65, 19.125], [0.208, 10.276, 21.223], [3.708, 5.024, 21.219], [4.003, 6.106, 16.813], [6.935, 9.735, 10.062], [5.384, 8.931, 18.379], [2.046, 3.895, 18.49], [7.205, 9.55, 18.961], [0.231, 10.161, 19.148], [7.395, 0.674, 15.491], [5.458, 7.611, 22.32], [1.958, 2.362, 22.322], [0.207, 8.907, 22.698], [5.379, 3.702, 18.603], [3.596, 7.646, 18.126], [3.748, 10.082, 19.113], [8.958, 0.886, 20.932], [9.107, 8.605, 18.648], [5.456, 8.859, 20.736], [8.907, 10.036, 15.09], [0.657, 9.017, 12.531], [5.458, 6.136, 20.93], [1.59, 2.209, 17.492], [7.205, 8.908, 22.695], [0.156, 0.719, 15.328], [7.208, 3.659, 22.697], [0.395, 7.585, 18.558], [0.205, 3.658, 22.694], [0.207, 5.026, 21.22], [8.958, 7.611, 22.324], [8.958, 6.138, 20.933], [8.286, 4.434, 16.467], [8.868, 5.088, 18.257], [5.493, 8.467, 14.414], [8.716, 8.475, 11.571], [4.672, 7.169, 12.926], [5.282, 0.182, 14.687], [0.244, 4.715, 18.995], [4.105, 2.883, 11.893], [1.908, 1.106, 14.048], [9.451, 9.66, 17.004], [9.046, 4.796, 12.531], [1.731, 5.261, 14.551], [2.268, 4.967, 16.689]]}, "structure_after_r2SCAN": {"cell_angstrom": [10.5, 10.5, 28.0], "elements": "O O O O O O Si O Si Si Si O O O O O Si Si Si O O O O O O Si Si Si O O O Si O O O O Si O O O O Si O O O O Si Si O O Si Si O O Si O O O O O Si Si Si Si O O O Si O O O Si O O Hf O O Hf Hf Hf O O O Hf O O O O Hf O O O Hf O O Hf O O O O Hf O Hf O O Hf O O O O O O Hf Hf Hf O Hf Hf O O O Hf Hf O Hf O O O Hf O Hf O O O O O O O O Hf Hf O O Hf O O Zr Dy O O Dy O O Zr O", "tags": "01000110010010111010110110011101111010000110111101110000110000011010101022221112112112212212212122211122122221112211111112221112121121212122221111111111111", "positions_angstrom": [[2.609, 7.785, 8.288], [4.397, 5.556, 11.901], [5.663, 5.964, 8.505], [4.306, 8.141, 6.34], [8.296, 1.01, 6.177], [7.698, 7.082, 9.747], [9.763, 9.678, 11.952], [8.242, 5.737, 7.5], [5.286, 4.387, 8.439], [9.549, 3.643, 11.622], [10.488, 8.053, 6.454], [6.395, 3.799, 7.43], [2.382, 1.52, 11.771], [2.153, 3.563, 5.72], [5.429, 3.874, 9.948], [1.434, 9.807, 9.249], [1.95, 3.135, 11.878], [8.825, 5.439, 6.014], [1.295, 8.206, 9.078], [3.838, 4.085, 7.777], [4.862, 0.832, 10.412], [3.178, 8.269, 12.178], [0.274, 1.742, 6.01], [6.444, 4.099, 12.426], [2.294, 3.593, 13.474], [6.728, 1.001, 6.507], [0.624, 3.317, 6.254], [6.767, 7.669, 15.252], [1.52, 6.484, 12.97], [10.032, 0.2, 10.753], [6.477, 1.127, 8.135], [5.831, 0.13, 9.289], [0.36, 2.882, 12.205], [9.116, 10.507, 13.133], [9.455, 2.123, 17.51], [6.797, 8.0, 7.524], [0.789, 3.451, 9.39], [1.538, 8.068, 5.936], [9.853, 0.628, 8.204], [2.889, 5.972, 6.265], [6.051, 10.086, 6.083], [1.637, 7.789, 12.041], [1.143, 1.881, 9.474], [4.785, 4.361, 5.36], [6.283, 1.518, 13.038], [1.962, 3.993, 10.471], [4.078, 1.282, 11.75], [0.366, 0.49, 9.43], [9.567, 6.902, 5.716], [9.887, 3.938, 10.056], [7.356, 8.316, 10.751], [5.133, 4.198, 11.508], [9.976, 4.324, 5.684], [4.895, 9.647, 8.404], [7.15, 6.618, 8.317], [6.222, 2.207, 5.523], [3.743, 6.485, 14.801], [1.199, 7.474, 10.506], [7.487, 4.775, 5.251], [0.604, 3.731, 7.808], [3.409, 4.463, 6.243], [5.507, 8.925, 7.086], [6.265, 3.812, 5.809], [7.245, 2.751, 12.881], [4.005, 0.307, 13.035], [0.049, 7.833, 8.106], [8.36, 2.558, 11.73], [2.859, 7.511, 6.704], [5.557, 4.775, 16.807], [9.984, 9.557, 6.105], [6.155, 7.892, 11.723], [9.77, 0.587, 6.597], [9.268, 3.686, 20.664], [2.276, 8.937, 20.671], [7.519, 10.351, 21.15], [4.019, 1.291, 22.678], [10.56, 5.502, 15.052], [2.247, 8.805, 18.603], [3.794, 1.029, 17.408], [5.77, 2.438, 22.252], [3.851, 1.473, 15.451], [6.969, 6.241, 14.509], [4.024, 8.982, 22.63], [0.468, 0.852, 17.32], [8.21, 8.361, 15.181], [2.272, 6.215, 20.862], [7.522, 6.542, 22.674], [8.679, 6.975, 17.944], [7.52, 5.101, 21.148], [2.271, 3.687, 20.667], [5.338, 10.263, 16.858], [5.774, 3.684, 20.665], [4.02, 10.35, 21.153], [6.432, 2.271, 17.538], [9.27, 8.935, 20.668], [8.687, 5.184, 14.442], [0.522, 6.542, 22.676], [5.769, 0.964, 20.864], [7.521, 1.292, 22.674], [6.073, 7.561, 16.744], [7.941, 2.51, 16.382], [4.002, 5.116, 18.934], [9.27, 2.439, 22.249], [4.022, 3.733, 22.624], [2.275, 10.161, 17.082], [2.273, 7.686, 22.254], [2.271, 0.965, 20.863], [0.52, 1.293, 22.676], [4.023, 6.54, 22.674], [4.011, 2.607, 18.625], [7.959, 3.228, 14.318], [7.448, 4.765, 19.058], [0.521, 10.352, 21.152], [4.021, 5.101, 21.148], [4.261, 6.177, 16.789], [6.975, 9.738, 10.02], [5.684, 9.003, 18.311], [2.34, 3.958, 18.432], [7.511, 9.604, 18.888], [0.544, 10.25, 19.07], [7.656, 0.749, 15.442], [5.772, 7.687, 22.25], [2.271, 2.438, 22.252], [0.52, 8.983, 22.627], [5.684, 3.805, 18.53], [3.888, 7.729, 18.089], [4.054, 10.172, 19.05], [9.271, 0.962, 20.862], [9.414, 8.665, 18.576], [5.769, 8.936, 20.665], [9.149, 10.1, 15.036], [0.658, 9.017, 12.542], [5.772, 6.213, 20.859], [1.882, 2.276, 17.424], [7.518, 8.984, 22.624], [0.402, 0.773, 15.239], [7.521, 3.735, 22.626], [0.715, 7.672, 18.484], [0.518, 3.734, 22.623], [0.521, 5.102, 21.149], [9.272, 7.687, 22.253], [9.272, 6.214, 20.862], [8.568, 4.485, 16.439], [9.175, 5.157, 18.208], [5.671, 8.522, 14.365], [8.768, 8.495, 11.517], [4.697, 7.271, 12.904], [5.552, 0.25, 14.634], [0.554, 4.79, 18.936], [4.186, 2.929, 11.909], [2.205, 1.283, 14.124], [9.746, 9.713, 16.936], [9.205, 4.924, 12.54], [1.938, 5.345, 14.544], [2.536, 5.022, 16.636]]}, "notes_on_the_results": {"known_limit": "Where our DFT code holds a lanthanide's 4f shell in the core, it uses pslibrary's PAW files with an added f projector. That projector was set by agreement with VASP, so a repeat in VASP isn't wholly independent. "}, "run_times": ["melt and quench of 2 cells with the learned potential PET-MAD, 64 runs (155 atoms): 1,913 to 5,503 s each on 4 vCPUs (AMD EPYC, Intel Xeon).", "r²SCAN relaxation in our DFT code, 128 runs (155 atoms): 96 to 713 s each on 16 vCPUs (AMD EPYC, Intel Xeon).", "HSE06 single point in our DFT code, 4 runs (155 atoms): 552 to 812 s each on 16 vCPUs (AMD EPYC)."]}